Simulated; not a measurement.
{"formula": "CsIr2As2", "space_group": "I4/mmm", "property": "Mössbauer parameters", "of": {"nucleus": "193Ir"}, "method": {"name": "r²SCAN", "program": "dft", "known_error": "These runs use's own PAW data, which differ from the ground state's."}, "notes": ["Spin–orbit coupling is left out, which can move the gradients at and beside Ir. In our tests it moved some heavy elements' by next to nothing, and Bi's in Bi₂Se₃ by over half."], "values": {"sites": {"Ir": {"isomer_shift_mm_per_s": -0.75, "quadrupole_splitting_mm_per_s": 1.76, "Vzz_1e21_V_per_m2": 11.4, "asymmetry": 0, "Vzz_axis": "along c"}}}, "structure": {"cell": {"a": 4.034, "c": 14.808}, "sites": [["Cs", "2a", 0, 0, 0], ["Ir", "4d", 0, 0.5, 0.25], ["As", "4e", 0, 0, 0.343]], "relaxed_in": "r²SCAN", "starting_structure": "a calculated one from the Materials Project"}, "ground_state": {"method": "r²SCAN", "program": "dft", "energy_above_hull_meV_per_atom": 0, "magnetic_order": "none"}, "notes_on_the_results": {"notes": ["The parameters are for atoms at rest. Velocities are for the γ ray of 73 keV. The splitting has the sign of eQVzz, for the ground level's tabulated quadrupole moment Q of +751 mb (Stone, IAEA, INDC(NDS)-0833, 2021).", "By Löwdin's projections in the DFT code, Ir's d orbitals hold 8.07 electrons, and dxy + dx²−y² − (dxz + dyz)/2 − dz² is −0.21, with z along the axis of Vzz. These counts move charge from anions to cations, so they compare only between sites with like neighbours, and to about 0.03 electron. A positive imbalance makes Vzz more positive, but uneven p orbitals, which aren't counted, often outweigh it.", "The isomer shift is against Ir metal, from the density at the nucleus by a straight line that is fitted to the measured shifts of 7 sites. So few sites make the known error itself unsure, and five of them are complex ions, which we calculated in salts of our own choice."]}, "run_times": {"this_property": ["r²SCAN single point with electric field gradients (5 atoms, 3,200 k-points): 67 s on 4 vCPUs (Intel Xeon).", "r²SCAN single point with electric field gradients on a coarser k-mesh as a check (5 atoms, 1,728 k-points): 15 s on 4 vCPUs (Intel Xeon).", "r²SCAN single point (5 atoms, 800 k-points): 18 s on 4 vCPUs (Intel Xeon).", "Together these used 6.7 vCPU-minutes."]}}